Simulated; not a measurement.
{"formula": "Zn2SnGeAs4", "space_group": "I-4", "property": "vacancy", "of": {"defect": "Zn vacancy", "site": ["Zn", "2a", 0, 0, 0], "charge": 0}, "method": {"name": "r²SCAN supercell, relaxed in a fixed cell", "program": "dft", "known_error": "In 25 pure metals the vacancy's energy was 0.3 eV from the measured one on average and up to 1.1 eV off, and five vacancies other than O's in compounds with a gap were 0.2 to 1.1 eV too low; no alloy or metallic compound was checked, and of magnetic compounds only two oxides, whose O vacancies were 0.3 and 0.9 eV too high."}, "notes": ["It is in a supercell of 64 atoms that repeats every 11.5 Å.", "In the compound the chemical potential of Zn is at most its element's, and wherever it is lower, the vacancy costs less by as much.", "This functional tends to spread holes that may really be localised, with a distortion and a deep level, and no starting structure was made to localise a single one.", "Only the neutral defect was calculated, though in a crystal with a gap a charged one may cost less.", "An element's sites are numbered in the order in which the structure lists them.", "The values leave out spin–orbit coupling."], "caution": "Some of these results are doubtful; see the notes after them.", "structure": {"cell": {"a": 5.768, "c": 11.494}, "sites": [["Zn", "2a", 0, 0, 0], ["Zn", "2c", 0, 0.5, 0.25], ["Sn", "2b", 0, 0, 0.5], ["Ge", "2d", 0, 0.5, 0.75], ["As", "8g", 0.236, 0.2392, 0.8698]], "relaxed_in": "r²SCAN", "starting_structure": "a calculated one from the Open Quantum Materials Database"}, "values": {"formation_energy_with_its_atom_put_in_its_element_eV": 2.27, "the_same_with_no_atom_moved_eV": 2.75, "element_as": "hcp Zn (space group P6_3/mmc)", "change_of_net_moment_muB": 0.0}, "ground_state": {"method": "r²SCAN", "program": "dft", "energy_above_hull_meV_per_atom": 6, "magnetic_order": "none"}, "notes_on_the_results": {"notes": ["Of the sites that DFT relaxed, the cheapest is Zn1.", "Relaxing moves the nearest atoms: 4 As by 0.25 Å inwards. The distances that shorten by 0.4 Å or more, to under 3.6 Å, are 2 As–As from 3.88 to 3.47 Å.", "The crystal's gap in r²SCAN is 0.48 eV, and the vacancy leaves 2.0 holes in the valence band or near it. Electrons or holes crowd the band of so small a cell, and an estimate of that, 0.18 eV, has been taken off the energy. Even so, the vacancy's energy can lie 0.5 eV from a lone one's.", "A learned potential (PET-OMat) gave DFT its first guesses, and found no other low minimum by pushing the atoms around this vacancy. Four further starting structures for DFT had a new bond between two of the vacancy's anions. Those gave no clearly lower form. Also relaxed: Zn2, 0.04 eV higher (its largest move is As's 0.22 Å).", "The remaining notes are on the crystal's structure and ground state.", "In r²SCAN, a gap as narrow as this crystal's is often half the real one, or less."]}, "run_times": {"this_property": ["The learned potential PET-OMat, relaxations of a supercell with a vacancy (63 atoms, 2 defect positions): 29 s on 16 vCPUs (AMD EPYC).", "r²SCAN relaxation in a fixed cell, 5 runs (9 k-points): from 75 s (63 atoms, 5 steps) to 6.4 min (63 atoms, 7 steps) on 4 vCPUs, summing to 16 min.", "r²SCAN relaxation in a fixed cell, 2 runs (63 atoms, 9 k-points): 6 s (7 steps) and 7 s (8 steps) on one H100 GPU.", "r²SCAN single point, 17 runs: from 7 s (8 atoms, 72 k-points) to 5.8 min (63 atoms, 9 k-points, spin-polarised) on 4 vCPUs, summing to 54 min.", "Together these used 4.8 vCPU-hours and 13 s of an H100.", "Its runs, timed or not, include those on the perfect crystal, but not any shared ones behind its element's energy."]}}